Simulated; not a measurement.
{"formula": "DyFe3(BO3)4", "space_group": "P3_121", "property": "electric field gradients and quadrupole couplings", "method": {"name": "r²SCAN+U (U = 2.5 eV on Fe)", "program": "our DFT code", "known_error": "In our tests on 74 crystals, none a known magnet or with a U, 83 quadrupole couplings lay typically 10% from the measured ones, but small ones can be far off, and in four salts with nearly degenerate d orbitals Fe's Mössbauer splittings were mostly 1.6 to 3 times too large."}, "notes": ["The gradients are for atoms at rest. Vzz is the tensor's principal value of largest size. A coupling is the size of eQVzz/h, for the isotope's tabulated quadrupole moment Q (Stone, IAEA, INDC(NDS)-0833, 2021). A site's number counts its element's sites in the structure's order.", "The gradients are those of the magnetic state, whose order, uneven filling of the orbitals or slight distortion can give a site a gradient or an asymmetry that the structure's symmetry forbids. Where it makes a site's atoms differ, the largest is given. An NQR line leaves out the hyperfine field of that order, which would split it.", "Any hyperfine field from the 4f moments of Dy is left out.", "The remaining notes are on the crystal's structure and ground state.", "Dy is calculated as trivalent, with its 4f electrons held in the core, so their moment and levels are left out. Its PAW file is pslibrary's, regenerated with an added f projector that was set by agreement with VASP.", "In our tests on oxides, the gap in r²SCAN with a U missed measured ones by 0.5 eV on average, and was about as often too wide as too narrow.", "r²SCAN+U can choose the wrong magnetic order, or give one to a crystal that really has none."], "caution": "Some of these results are doubtful; see the notes after them.", "values": {"sites": {"Dy": {"Vzz_1e21_V_per_m2": null}, "Fe1": {"Vzz_1e21_V_per_m2": -1.99, "asymmetry": 0.84}, "Fe2": {"Vzz_1e21_V_per_m2": -1.33, "asymmetry": 0.75}, "B1": {"Vzz_1e21_V_per_m2": 2.84, "asymmetry": 0.01, "Vzz_axis": "along c", "isotope": "11B", "quadrupole_coupling_size_MHz": 2.79, "highest_NQR_line_MHz": 1.4}, "B2": {"Vzz_1e21_V_per_m2": 2.75, "asymmetry": 0.0, "Vzz_axis": "at 90° to its shortest bond (to O)", "isotope": "11B", "quadrupole_coupling_size_MHz": 2.7, "highest_NQR_line_MHz": 1.35}, "B3": {"Vzz_1e21_V_per_m2": 2.78, "asymmetry": 0.07, "Vzz_axis": "at 88° to its shortest bond (to O)", "isotope": "11B", "quadrupole_coupling_size_MHz": 2.73, "highest_NQR_line_MHz": 1.36}, "O1": {"Vzz_1e21_V_per_m2": -7.09, "asymmetry": 0.51, "isotope": "17O", "quadrupole_coupling_size_MHz": 4.39, "highest_NQR_line_MHz": 1.26}, "O2": {"Vzz_1e21_V_per_m2": -6.08, "asymmetry": 0.68, "isotope": "17O", "quadrupole_coupling_size_MHz": 3.77, "highest_NQR_line_MHz": 1.05}, "O3": {"Vzz_1e21_V_per_m2": -6.76, "asymmetry": 0.66, "isotope": "17O", "quadrupole_coupling_size_MHz": 4.18, "highest_NQR_line_MHz": 1.17}, "O4": {"Vzz_1e21_V_per_m2": 5.63, "asymmetry": 0.94, "isotope": "17O", "quadrupole_coupling_size_MHz": 3.48, "highest_NQR_line_MHz": 0.931}, "O5": {"Vzz_1e21_V_per_m2": -7.33, "asymmetry": 0.46, "isotope": "17O", "quadrupole_coupling_size_MHz": 4.54, "highest_NQR_line_MHz": 1.31}, "O6": {"Vzz_1e21_V_per_m2": -6.7, "asymmetry": 0.79, "isotope": "17O", "quadrupole_coupling_size_MHz": 4.14, "highest_NQR_line_MHz": 1.13}, "O7": {"Vzz_1e21_V_per_m2": -4.82, "asymmetry": 0.79, "isotope": "17O", "quadrupole_coupling_size_MHz": 2.98, "highest_NQR_line_MHz": 0.818}}}, "structure": {"cell": {"a": 9.523, "c": 7.568}, "sites": [["Dy", "3a", 0.336, 0, "1/3"], ["Fe", "3a", 0.8833, 0, "1/3"], ["Fe", "6c", 0.2102, 0.6629, 0.9861], ["B", "3b", 0.3317, 0, "5/6"], ["B", "3b", 0.7786, 0, "5/6"], ["B", "6c", 0.1282, 0.6784, 0.4818], ["O", "3b", 0.1877, 0, "5/6"], ["O", "3b", 0.9224, 0, "5/6"], ["O", "6c", 0.0038, 0.5301, 0.8531], ["O", "6c", 0.1234, 0.818, 0.5105], ["O", "6c", 0.1453, 0.4747, 0.1556], ["O", "6c", 0.1474, 0.7856, 0.1468], ["O", "6c", 0.2809, 0.7009, 0.4515]], "relaxed_in": "r²SCAN+U (U = 2.5 eV on Fe)", "starting_structure": "a calculated one from the Materials Project"}, "ground_state": {"method": "r²SCAN+U", "program": "our DFT code", "energy_above_hull_meV_per_atom": 19, "magnetic_order_without_4f_moments": "antiferromagnetic"}, "notes_on_the_results": {"notes": ["In 10²¹ V/m², Vzz comes out as −7.92 (asymmetry 0.50) at Dy. That isn't given as a value, since the 4f electrons are frozen as a round shell, which leaves out their own gradient.", "By Löwdin's projections, B1's p orbital along the axis of Vzz holds 0.50 electrons, and the two across it 0.63 each on average; B2's p orbital along the axis of Vzz holds 0.52 electrons, and the two across it 0.64 each on average; B3's p orbital along the axis of Vzz holds 0.52 electrons, and the two across it 0.64 each on average. These counts move charge from anions to cations, so they compare only between sites with like neighbours, and to about 0.03 electron. In our tests an imbalance of under 0.2 electron followed the gradient poorly.", "Where the asymmetry is near 1, Vzz's sign and axis say little."]}, "run_times": {"this_property": ["Our DFT code, r²SCAN+U single point with electric field gradients (120 atoms, 36 k-points, spin-polarised): 2.6 min on 16 vCPUs (AMD EPYC).", "Our DFT code, r²SCAN+U single point (120 atoms, 36 k-points, spin-polarised): 4.1 min on 16 vCPUs (AMD EPYC).", "Together these used 1.8 vCPU-hours."]}}